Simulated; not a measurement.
{"formula": "Cr2AsSe", "space_group": "P-6m2", "property": "electric field gradients and quadrupole couplings", "method": {"name": "r²SCAN", "program": "dft", "known_error": "In our tests on 74 crystals, none a known magnet or with a U, 83 quadrupole couplings lay typically 10% from the measured ones, but small ones can be far off, and in four salts with nearly degenerate d orbitals Fe's Mössbauer splittings were mostly 1.6 to 3 times too large."}, "notes": ["The gradients are for atoms at rest. Vzz is the tensor's principal value of largest size. A coupling is the size of eQVzz/h, for the isotope's tabulated quadrupole moment Q (Stone, IAEA, INDC(NDS)-0833, 2021).", "The gradients are those of the magnetic state, whose order, uneven filling of the orbitals or slight distortion can give a site a gradient or an asymmetry that the structure's symmetry forbids. Where it makes a site's atoms differ, the largest is given. An NQR line leaves out the hyperfine field of that order, which would split it.", "The remaining notes are on the crystal's structure and ground state.", "r²SCAN can give a metal moments that are too large, or that the real one lacks, and can choose the wrong order.", "r²SCAN's large moments on Cr made several metals' volumes over 5% too large in our tests.", "r²SCAN puts the magnetic metals Cr, Fe and Co too low in energy beside many of their compounds, so this crystal's energy above the hull may be too high."], "caution": "Some of these results are doubtful; see the notes after them.", "values": {"sites": {"Cr": {"Vzz_1e21_V_per_m2": -0.76, "asymmetry": 0.0, "isotope": "53Cr", "quadrupole_coupling_size_MHz": 2.76, "highest_NQR_line_MHz": 1.38}, "As": {"Vzz_1e21_V_per_m2": -1.06, "asymmetry": 0.0, "Vzz_axis": "along c", "isotope": "75As", "quadrupole_coupling_size_MHz": 7.95, "highest_NQR_line_MHz": 3.98}, "Se": {"Vzz_1e21_V_per_m2": 2.87, "asymmetry": 0.0}}}, "structure": {"cell": {"a": 3.693, "c": 6.106}, "sites": [["Cr", "2g", 0, 0, 0.2405], ["As", "1c", "1/3", "2/3", 0], ["Se", "1f", "2/3", "1/3", 0.5]], "relaxed_in": "r²SCAN", "starting_structure": "a calculated one from the Alexandria database"}, "ground_state": {"method": "r²SCAN", "program": "dft", "energy_above_hull_meV_per_atom": 11, "magnetic_order": "ferromagnetic"}, "notes_on_the_results": {"notes": ["By Löwdin's projections, As's p orbital along the axis of Vzz holds 1.36 electrons, and the two across it 1.31 each on average. These counts move charge from anions to cations, so they compare only between sites with like neighbours, and to about 0.03 electron. In our tests an imbalance of under 0.2 electron followed the gradient poorly.", "At Cr and Se, a coarser mesh of k-points may change the gradient by up to a quarter, or by 0.04 × 10²¹ V/m² where it is small."]}, "run_times": {"this_property": ["r²SCAN single point with electric field gradients, 2 runs (4 atoms, spin-polarised): 29 s (6,776 k-points) and 61 s (17,100 k-points) on 16 vCPUs (AMD EPYC).", "r²SCAN single point (4 atoms, 3,888 k-points, spin-polarised): 71 s on 4 vCPUs (AMD EPYC).", "Together these used 29 vCPU-minutes."]}}